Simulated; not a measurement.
{"formula": "Zn3AsIBr2", "space_group": "Pm", "property": "refractive index and optical absorption", "method": {"name": "r²SCAN+rVV10 by independent particles, moved to HSE06's gap, without excitons, local fields, phonons or spin–orbit coupling", "program": "dft", "known_error": "In our tests on 54 crystals with direct gaps over 1.2 eV, it missed the refractive index measured below the gap by 3% on average, while Abbe numbers were about a quarter too high, and absorption near the edge was often only half the measured."}, "notes": ["If p, d or f levels of I form a band edge, spin–orbit coupling mixes them, which can shrink the spread between polarisations.", "The onsets share the error of HSE06's gap. In our tests on 150 semiconductors to which it gave 1 to 4 eV, HSE06 missed the measured gap by 0.3 eV on average, and was up to about 1 eV too narrow in ionic ones.", "The remaining notes are on the crystal's structure and ground state.", "The gap in r²SCAN+rVV10 is typically 20 to 30% too narrow, by our tests."], "caution": "Some of these results are doubtful; see the notes after them.", "values": {"refractive_index_at_long_wavelengths": 2.24, "electronic_permittivity": 5.02, "refractive_index_at_589_nm": 2.38, "refractive_index_at_589_nm_by_polarisation": {"at 7° from a": 2.31, "nearly perpendicular to the ab plane": 2.4, "along b": 2.42}, "birefringence_at_long_wavelengths": 0.065, "birefringence_at_589_nm": 0.106, "abbe_number": null, "onset_of_direct_absorption_at_1_per_μm_eV": 2.69, "onset_above_band_gap_eV": 0.3, "onset_of_direct_absorption_at_10_per_μm_eV": 3.64, "direct_absorption_at_589_nm_per_μm": 0, "efficiency_of_an_ideal_solar_cell_0.5_μm_thick_by_direct_absorption_percent": 9.7}, "structure": {"cell": {"a": 6.635, "b": 4.129, "c": 7.236, "beta": 90.05}, "sites": [["Zn", "1a", 0, 0, 0], ["Zn", "1a", 0.4872, 0, 0.7344], ["Zn", "1b", 0.0276, 0.5, 0.5764], ["As", "1a", 0.134, 0, 0.6991], ["I", "1b", 0.1361, 0.5, 0.2074], ["Br", "1a", 0.6354, 0, 0.0416], ["Br", "1b", 0.6375, 0.5, 0.5654]], "relaxed_in": "r²SCAN+rVV10", "starting_structure": "a calculated one, made by putting other elements into a structure from the Materials Project or the Crystallography Open Database and relaxing it with the learned potential PET-OMat"}, "ground_state": {"method": "r²SCAN+rVV10", "program": "dft", "energy_above_hull_meV_per_atom": 2, "magnetic_order": "none"}, "notes_on_the_results": {"notes": ["Every transition is moved up by 0.53 eV, which makes the least direct gap 2.39 eV, as in HSE06. That is also its band gap.", "The transition across r²SCAN+rVV10's least direct gap, at Γ, is allowed: its Kane energy 2|p|²/m is 1.58 eV, as a mean over polarisations.", "Direct absorption that is under 1 per μm, but can still matter in a thick piece, begins at the least direct gap of 2.39 eV.", "Some polarisation reaches 1 per μm at 2.43 eV, and at 3.27 eV all of them do, a spread of 0.84 eV. The first polarisation lies along b and the last at 18° from a, 90° apart.", "Up to 9 eV, the mean ε₂, smoothed by 0.1 eV, has peaks of 7.0 at 5.2 eV and 7.3 at 7.1 eV.", "The mean index rises by 0.1284 from 656 to 486 nm, for an Abbe number of 10.7, which doesn't count, since the crystal absorbs at or near those wavelengths.", "Sunlight (AM1.5G) offers 7.7 mA/cm² above the band gap of 2.39 eV, of which a film 500 nm thick on a mirror, with no reflection at its front, absorbs 5.1. With only the radiative loss of a perfect absorber with that gap, a film's efficiency would be 9.7%.", "Spin–orbit coupling, which is left out, narrows the least direct gap by 0.06 eV, and may move the onsets by as much."]}, "run_times": {"this_property": ["HSE06 single point with band energies (7 atoms, 54 k-points, bands at 3 k-points): 21 s on 16 vCPUs (Intel Xeon).", "r²SCAN+rVV10 single point with independent-particle optics (7 atoms, 90 k-points, 45-point k-mesh for the optics, 77 bands, k·p interpolation between the k-points): 32 s on 4 vCPUs (AMD EPYC).", "r²SCAN+rVV10 single point with independent-particle optics (7 atoms, 90 k-points, 1 k-point for the optics, 14 empty bands): 26 s on 4 vCPUs (AMD EPYC).", "Together these used 9.5 vCPU-minutes."]}}